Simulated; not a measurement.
{"formula": "ZnMnGe2O6", "space_group": "C2/c", "property": "electric field gradients and quadrupole couplings", "method": {"name": "r²SCAN+U (U = 1.7 eV on Mn)", "program": "dft", "known_error": "In our tests on 74 crystals, none a known magnet or with a U, 83 quadrupole couplings lay typically 10% from the measured ones, but small ones can be far off, and in four salts with nearly degenerate d orbitals Fe's Mössbauer splittings were mostly 1.6 to 3 times too large."}, "notes": ["The gradients are for atoms at rest. Vzz is the tensor's principal value of largest size. A coupling is the size of eQVzz/h, for the isotope's tabulated quadrupole moment Q (Stone, IAEA, INDC(NDS)-0833, 2021). A site's number counts its element's sites in the structure's order.", "The gradients are those of the magnetic state, whose order, uneven filling of the orbitals or slight distortion can give a site a gradient or an asymmetry that the structure's symmetry forbids. Where it makes a site's atoms differ, the largest is given. An NQR line leaves out the hyperfine field of that order, which would split it.", "The remaining notes are on the crystal's structure and ground state.", "In our tests on oxides of divalent Mn or Ni, the gap in r²SCAN with a U was mostly too narrow, by up to 1.8 eV.", "r²SCAN+U can choose the wrong magnetic order, or give one to a crystal that really has none."], "caution": "Some of these results are doubtful; see the notes after them.", "structure": {"cell": {"a": 10.026, "b": 9.486, "c": 5.496, "beta": 109.52}, "sites": [["Zn", "4e", 0, 0.2334, 0.25], ["Mn", "4e", 0, 0.8974, 0.25], ["Ge", "8f", 0.1943, 0.4143, 0.7291], ["O", "8f", 0.1166, 0.2552, 0.6026], ["O", "8f", 0.1202, 0.0834, 0.1521], ["O", "8f", 0.136, 0.4526, 0.992]], "relaxed_in": "r²SCAN+U (U = 1.7 eV on Mn)", "starting_structure": "a calculated one from the Materials Project"}, "values": {"sites": {"Zn": {"Vzz_1e21_V_per_m2": -9.65, "asymmetry": 0.3, "isotope": "67Zn", "quadrupole_coupling_size_MHz": 28.5, "highest_NQR_line_MHz": 8.4}, "Mn": {"Vzz_1e21_V_per_m2": -3.12, "asymmetry": 0.5, "Vzz_axis": "towards a neighbouring O", "isotope": "55Mn", "quadrupole_coupling_size_MHz": 24.9, "highest_NQR_line_MHz": 7.15}, "Ge": {"Vzz_1e21_V_per_m2": -5.74, "asymmetry": 0.15, "isotope": "73Ge", "quadrupole_coupling_size_MHz": 27.2, "highest_NQR_line_MHz": 4.53}, "O1": {"Vzz_1e21_V_per_m2": 9.41, "asymmetry": 0.85, "isotope": "17O", "quadrupole_coupling_size_MHz": 5.83, "highest_NQR_line_MHz": 1.58}, "O2": {"Vzz_1e21_V_per_m2": 8.61, "asymmetry": 0.12, "isotope": "17O", "quadrupole_coupling_size_MHz": 5.33, "highest_NQR_line_MHz": 1.59}, "O3": {"Vzz_1e21_V_per_m2": 11.5, "asymmetry": 0.61, "isotope": "17O", "quadrupole_coupling_size_MHz": 7.15, "highest_NQR_line_MHz": 2.02}}}, "ground_state": {"method": "r²SCAN+U", "program": "dft", "energy_above_hull_meV_per_atom": 21, "magnetic_order": "antiferromagnetic"}, "notes_on_the_results": {"notes": ["By Löwdin's projections, Mn's d orbitals hold 5.21 electrons, and dxy + dx²−y² − (dxz + dyz)/2 − dz² is −0.01, with z along the axis of Vzz. These counts move charge from anions to cations, so they compare only between sites with like neighbours, and to about 0.03 electron. A positive imbalance makes Vzz more positive, but uneven p orbitals, which aren't counted, often outweigh it.", "Where the asymmetry is near 1, Vzz's sign and axis say little."]}, "run_times": {"this_property": ["r²SCAN+U single point with electric field gradients (40 atoms, 84 k-points, spin-polarised): 67 s on 16 vCPUs (AMD EPYC).", "r²SCAN+U single point (40 atoms, 84 k-points, spin-polarised): 1.7 min on 16 vCPUs (AMD EPYC).", "Together these used 45 vCPU-minutes."]}}